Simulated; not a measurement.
{"formula": "CdIn2SiAs4", "space_group": "I-42m", "property": "Seebeck coefficient against doping and temperature", "of": {"carriers": "electrons"}, "method": {"name": "Boltzmann equation at a constant relaxation time, on r²SCAN's bands with spin–orbit coupling and without rVV10", "program": "The DFT code and BoltzTraP2 26.3.1", "known_error": "In our tests on 18 doped crystals with gaps under 1 eV in r²SCAN, it missed 76 measured coefficients by 24 μV/K in the median, and nine in ten by under 100."}, "notes": ["BoltzTraP2 interpolated the bands from 181 k-points that symmetry leaves distinct, and misses further points near the edges by about 2 meV.", "Each mass is that of one parabolic band with as many electrons and the same conductivity or Seebeck coefficient. Those are of the electrons alone, and count the undoped crystal's own among them.", "The values without an axis are for grains of all orientations side by side.", "While one sign of carrier conducts, the coefficient depends on how the relaxation time changes with energy, and not on its length. The second set of values has scattering in proportion to the density of states, which in doped crystals missed measurements by more, nearly always falling short, and sometimes had the wrong sign.", "Doping only moves the Fermi level in the static crystal's bands, which is crude at 10²¹ per cm³. Phonon drag and polarons are left out, and whether the crystal can be so doped or so heated isn't calculated."], "caution": "Some of these results are doubtful; see the notes after them.", "values": {"net_doping_per_cm3": [1e+18, 1e+19, 1e+20, 1e+21], "seebeck_coefficient_microvolt_per_K": {"300 K": [-136, -42, null, null], "600 K": [-220, -84, null, null], "900 K": [-262, -124, null, null]}, "seebeck_coefficient_with_scattering_by_density_of_states_microvolt_per_K": {"300 K": [-85, -10, null, null], "600 K": [-154, -27, null, null], "900 K": [-198, -51, null, null]}, "seebeck_coefficient_by_axis_microvolt_per_K": {"a": {"300 K": [-136, -43, null, null], "600 K": [-221, -85, null, null], "900 K": [-264, -125, null, null]}, "c": {"300 K": [-135, -41, null, null], "600 K": [-218, -82, null, null], "900 K": [-258, -121, null, null]}}, "conductivity_over_relaxation_time_1e18_per_ohm_m_s": {"300 K": [0.46, 3.2, null, null], "600 K": [0.4, 3.0, null, null], "900 K": [0.38, 2.8, null, null]}, "conductivity_over_relaxation_time_by_axis_1e18_per_ohm_m_s": {"a": {"300 K": [0.46, 3.2, null, null], "600 K": [0.41, 3.1, null, null], "900 K": [0.39, 2.9, null, null]}, "c": {"300 K": [0.45, 3.0, null, null], "600 K": [0.39, 2.9, null, null], "900 K": [0.37, 2.7, null, null]}}, "undoped_seebeck_coefficient_microvolt_per_K": {"600 K": -387, "900 K": -249}, "undoped_seebeck_coefficient_with_scattering_by_density_of_states_microvolt_per_K": {"600 K": -472, "900 K": -295}, "undoped_seebeck_coefficient_by_axis_microvolt_per_K": {"a": {"600 K": -397, "900 K": -259}, "c": {"600 K": -368, "900 K": -230}}, "undoped_conductivity_over_relaxation_time_1e18_per_ohm_m_s": {"600 K": 0.0098, "900 K": 0.13}, "undoped_conductivity_over_relaxation_time_by_axis_1e18_per_ohm_m_s": {"a": {"600 K": 0.0099, "900 K": 0.13}, "c": {"600 K": 0.0097, "900 K": 0.13}}, "undoped_carriers_of_each_sign_per_cm3": {"600 K": 2.1e+16, "900 K": 3.3e+17}, "fermi_level_above_the_conduction_band_bottom_eV": {"300 K": [0.06, 0.25, null, null], "600 K": [0.02, 0.23, null, null], "900 K": [-0.04, 0.21, null, null]}, "conductivity_mass_in_electron_masses": {"300 K": [0.062, 0.089, null, null], "600 K": [0.07, 0.093, null, null], "900 K": [0.081, 0.1, null, null]}, "seebeck_mass_in_electron_masses": {"300 K": [0.053, 0.066, null, null], "600 K": [0.057, 0.068, null, null], "900 K": [0.063, 0.073, null, null]}, "highest_power_factor_over_relaxation_time_1e10_W_per_m_K2_s": {"300 K": 0.84, "600 K": 2.3, "900 K": 5.0}, "doping_at_that_power_factor_per_cm3": {"300 K": 1e+18, "600 K": 4e+18, "900 K": 5e+19}, "seebeck_coefficient_at_that_power_factor_microvolt_per_K": {"300 K": -133, "600 K": -132, "900 K": -74}, "with_a_coefficient_of_at_least_100_microvolt_per_K": {"highest_power_factor_over_relaxation_time_1e10_W_per_m_K2_s": {"900 K": 4.3}, "doping_at_that_power_factor_per_cm3": {"900 K": 1e+19}, "seebeck_coefficient_at_that_power_factor_microvolt_per_K": {"900 K": -118}}, "gap_of_these_bands_eV": 0.6}, "structure": {"cell": {"a": 5.989, "c": 11.529}, "sites": [["Cd", "2a", 0, 0, 0], ["In", "4d", 0, 0.5, 0.25], ["Si", "2b", 0, 0, 0.5], ["As", "8i", 0.2292, 0.2292, 0.3838]], "relaxed_in": "r²SCAN+rVV10", "starting_structure": "a calculated one from the Alexandria database"}, "ground_state": {"method": "r²SCAN+rVV10", "program": "dft", "energy_above_hull_meV_per_atom": 4, "magnetic_order": "none"}, "notes_on_the_results": {"notes": ["The undoped crystal's own electrons and holes change the coefficient by 10 μV/K or more up to 10¹⁸ per cm³ at 900 K, and the second set's often at heavier doping and lower temperature too. Those values hang on the gap, and on giving electrons and holes the same relaxation time. r²SCAN usually makes a gap too narrow. HSE06 gives these bands a gap of 0.94 eV.", "The bands have a gap of 0.60 eV, against a gap of 0.68 eV without spin–orbit coupling.", "Within 0.3 eV of their bottom, the conduction bands have minima at Γ (one valley).", "The undoped values hang on the gap, and the coefficient above all on the assumption that electrons and holes have the same relaxation time. At 600 K they hold only for a perfect crystal, since a real one's defects can outnumber so few carriers. At 300 K the gap is too wide for the sums to give them.", "A null Seebeck coefficient at one doping is where the Fermi level would lie over 0.5 eV beyond the gap, which wasn't calculated.", "The highest power factor is sought among the dopings of 10¹⁷ to 10²¹ per cm³ that give the coefficient the carriers' own sign, and leave the Fermi level within 0.5 eV of the gap. At 900 K it is still rising at one of those limits. At 900 K its coefficient is under 100 μV/K in size, so the carriers' own conduction of heat would leave a poor thermoelectric.", "The remaining notes are on the crystal's structure and ground state.", "At its size, the gap in r²SCAN+rVV10 is typically 20 to 40% too narrow, by our tests, and can be under half the real one."]}, "run_times": {"this_property": ["r²SCAN single point, 2 runs (8 atoms): 10 s (75 k-points) and 10 s (200 k-points) on 4 vCPUs.", "r²SCAN single point with band energies, 2 runs (8 atoms, 147 k-points): 10 s (bands at 3 k-points) and 20 s (bands at 70 k-points) on 4 vCPUs (Intel Xeon Platinum 8488C).", "r²SCAN+SOC single point with band energies, 4 runs (8 atoms, 5×5×5 k-mesh): from 13 s (bands at 16 k-points) to 37 s (bands at 83 k-points) on 16 vCPUs (AMD EPYC), summing to 1.7 min.", "BoltzTraP2, band interpolation and Boltzmann transport (8 atoms, 10 bands, 181 irreducible k-points): 7 s on 4 vCPUs (AMD EPYC).", "BoltzTraP2, band interpolation and search for valleys (8 atoms, 10 bands, 181 irreducible k-points): 8 s on 4 vCPUs (AMD EPYC).", "Together these used 31 vCPU-minutes."]}}